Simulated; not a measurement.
{"formula": "C7H12Cl3NO4", "space_group": "P-1", "property": "Bader charges", "method": {"name": "r²SCAN+rVV10, with Bader's analysis of the density", "program": "our DFT code", "known_error": "In our tests on over 100 crystals, our DFT code's and VASP's mean charges of an element differed by 0.01 e in the median, and by about 0.3 e at most, in perchlorates, where our DFT code's match a calculation with all the electrons."}, "notes": ["Sites are numbered by element in the order of the structure's list, and are given only where an element's atoms differ by 0.05 e or more.", "A Bader charge is not an oxidation state: in a salt it's usually smaller, and in an alloy it also counts how the atoms share the space.", "Our own script averages the atoms' charges, and gives any maximum of the density on a bond between two like atoms of a non-metal or metalloid to those atoms.", "The remaining notes are on the crystal's structure and ground state.", "In a crystal of molecules, the gap in r²SCAN+rVV10 was typically 35 to 45% narrower than by G₀W₀ in our tests."], "structure": {"cell": {"a": 7.154, "b": 8.281, "c": 10.054, "alpha": 108.04, "beta": 97.07, "gamma": 95.13}, "sites": [["C", "2i", 0.016, 0.2039, 0.3299], ["C", "2i", 0.0762, 0.7833, 0.539], ["C", "2i", 0.111, 0.042, 0.2849], ["C", "2i", 0.1274, 0.7828, 0.7928], ["C", "2i", 0.2664, 0.9456, 0.8619], ["C", "2i", 0.3127, 0.654, 0.1566], ["C", "2i", 0.4885, 0.6123, 0.2446], ["H", "2i", 0.0323, 0.2234, 0.5496], ["H", "2i", 0.0071, 0.9266, 0.256], ["H", "2i", 0.0504, 0.3723, 0.1298], ["H", "2i", 0.0601, 0.1625, 0.0574], ["H", "2i", 0.1242, 0.316, 0.356], ["H", "2i", 0.1322, 0.7544, 0.9903], ["H", "2i", 0.1475, 0.669, 0.5082], ["H", "2i", 0.186, 0.035, 0.1956], ["H", "2i", 0.1815, 0.8945, 0.5568], ["H", "2i", 0.2147, 0.0374, 0.3721], ["H", "2i", 0.2067, 0.6761, 0.7534], ["H", "2i", 0.4891, 0.0727, 0.8369], ["O", "2i", 0.1548, 0.5778, 0.1526], ["O", "2i", 0.2474, 0.0522, 0.9729], ["O", "2i", 0.3497, 0.7679, 0.1017], ["O", "2i", 0.4027, 0.9601, 0.7892], ["N", "2i", 0.0293, 0.7487, 0.9053], ["Cl", "2i", 0.302, 0.376, 0.8328], ["Cl", "2i", 0.4461, 0.4072, 0.263], ["Cl", "2i", 0.4774, 0.227, 0.5844]], "relaxed_in": "r²SCAN+rVV10", "starting_structure": "a measured one from the Crystallography Open Database"}, "values": {"mean_charges_e": {"C": 0.61, "H": 0.2, "O": -1.25, "N": -1.17, "Cl": -0.17}, "charges_of_unlike_sites_e": {"C1": 0.06, "C2": -0.02, "C3": -0.04, "C4": 0.3, "C5": 1.71, "C6": 1.88, "C7": 0.36, "H1": 0.02, "H2": 0.01, "H3": 0.53, "H4": 0.5, "H5": 0.02, "H6": 0.52, "H7": 0.01, "H8": 0.03, "H9": 0.03, "H10": 0.02, "H11": 0.09, "H12": 0.66}, "mean_basin_volumes_Å3": {"C": 7.0, "H": 5.1, "O": 16.6, "N": 12.6, "Cl": 28.7}}, "ground_state": {"method": "r²SCAN+rVV10", "program": "our DFT code", "energy_above_hull_meV_per_atom": 210, "magnetic_order": "none"}, "notes_on_the_results": {"notes": ["The remaining notes are on the crystal's structure and ground state.", "Its volume ends 6% smaller than in the measured structure from which it began. The calculation leaves out thermal and zero-point expansion."]}, "run_times": {"this_property": ["Our DFT code, r²SCAN+rVV10 single point with Bader charges (54 atoms, 96 k-points): 99 s on 16 vCPUs (Intel Xeon)."]}}